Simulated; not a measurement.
{"formula": "C24H14F12N4O8Rh2", "space_group": "P-1", "property": "spin–orbit splittings at the band edges", "method": {"name": "r²SCAN with spin–orbit coupling", "program": "dft", "known_error": "In our tests on 11 semiconductors with no atom heavier than tellurium, r²SCAN's split-off energies were typically 5% under the measured ones (in Carrier and Wei, arXiv:cond-mat/0403409), while its gaps are usually too narrow, and its spin splittings have had only one test against measurement (Sakano et al., arXiv:1205.3005)."}, "notes": ["The bands, and so the gap, were made self-consistent with spin–orbit coupling, with no atom moved.", "The crystal has an inversion, which with time reversal keeps every level twofold, so no band's spins are split.", "Coordinates of k are in the reciprocal axes of the conventional cell."], "caution": "The crystal's structure or ground state is in some doubt; see the notes after the results.", "structure": {"cell": {"a": 8.46, "b": 9.217, "c": 11.71, "alpha": 66.77, "beta": 87.77, "gamma": 62.06}, "sites": [["Rh", "2i", 0.0128, 0.0126, 0.0978], ["C", "2i", 0.0414, 0.6808, 0.1241], ["C", "2i", 0.0731, 0.4876, 0.2026], ["C", "2i", 0.1057, 0.0465, 0.3507], ["C", "2i", 0.2077, 0.1926, 0.6136], ["C", "2i", 0.3244, 0.0341, 0.469], ["C", "2i", 0.3195, 0.5741, 0.4481], ["C", "2i", 0.3471, 0.8587, 0.0138], ["C", "2i", 0.3622, 0.5629, 0.566], ["C", "2i", 0.3593, 0.0931, 0.5588], ["C", "2i", 0.4572, 0.5115, 0.3822], ["C", "2i", 0.4437, 0.2388, 0.9744], ["C", "2i", 0.4692, 0.941, 0.4135], ["O", "2i", 0.021, 0.735, 0.0067], ["O", "2i", 0.0447, 0.7601, 0.1892], ["O", "2i", 0.2627, 0.8779, 0.9185], ["O", "2i", 0.2872, 0.9008, 0.1023], ["N", "2i", 0.0427, 0.0361, 0.2691], ["N", "2i", 0.1545, 0.0748, 0.4398], ["H", "2i", 0.1381, 0.1159, 0.6572], ["H", "2i", 0.1793, 0.6329, 0.4068], ["H", "2i", 0.1064, 0.3222, 0.5395], ["H", "2i", 0.2574, 0.2189, 0.6834], ["H", "2i", 0.2547, 0.6126, 0.617], ["H", "2i", 0.4238, 0.5204, 0.2905], ["H", "2i", 0.4388, 0.8958, 0.3487], ["F", "2i", 0.0143, 0.5179, 0.6992], ["F", "2i", -0.0185, 0.5721, 0.8648], ["F", "2i", 0.2521, 0.3741, 0.249], ["F", "2i", 0.3658, 0.1998, 0.901], ["F", "2i", 0.3788, 0.4187, 0.9205], ["F", "2i", 0.3937, 0.1932, 0.0864]], "relaxed_in": "r²SCAN+rVV10", "starting_structure": "a measured one from the Crystallography Open Database"}, "values": {"r²SCAN_gap_without_the_coupling_eV": 0.64, "r²SCAN_gap_with_the_coupling_eV": 0.55, "valence_top_at": "zone-boundary point k = (0.5, 0.5, 0)", "conduction_bottom_at": "zone-boundary point k = (0.5, 0.5, 0)", "valence_spin_splitting_meV": 0, "valence_spin_splitting_coefficient_α_eV_Å": 0, "conduction_spin_splitting_meV": 0, "conduction_spin_splitting_coefficient_α_eV_Å": 0}, "ground_state": {"method": "r²SCAN+rVV10", "program": "dft", "energy_above_hull_meV_per_atom": 278, "magnetic_order": "none"}, "notes_on_the_results": {"notes": ["Without the coupling, the valence edge at Γ has three levels within 260 meV. With it, the second pair of levels there lies 228 meV lower than the first, and the third 290 meV lower. The closest fit to one threefold level has a split-off energy of 97 meV. That doesn't count as a value, since unrelated levels can fit an energy so far under their spread by chance.", "Without the coupling, the conduction edge isn't a threefold level that lies clear of the other bands, so it gets no split-off energy.", "The remaining notes are on the crystal's structure and ground state.", "In our tests on compounds of Rh, Ir, Pd, Pt or Au with oxygen or a halogen, so narrow a gap in r²SCAN+rVV10 was typically 45 to 65% narrower than HSE06's, which may itself be too wide."]}, "run_times": {"this_property": ["r²SCAN single point, 2 runs (64 atoms): 16 s (18 k-points) and 31 s (60 k-points) on 16 vCPUs (AMD EPYC).", "r²SCAN single point with band energies, 2 runs (64 atoms, 48 k-points): 43 s (bands at 55 k-points) and 62 s (bands at 131 k-points) on 16 vCPUs (AMD EPYC).", "r²SCAN+SOC single point with band energies (64 atoms, 24 k-points, with a search for the band edges over many further k-points): 54 s on 16 vCPUs (AMD EPYC).", "Together these used 55 vCPU-minutes."]}}